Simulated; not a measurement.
{"formula": "MgZn4S5", "space_group": "P3m1", "property": "Seebeck coefficient against doping and temperature", "of": {"carriers": "holes"}, "method": {"name": "Boltzmann equation at a constant relaxation time, on HSE06's bands with spin–orbit coupling, as our own script fitted them to its levels and r²SCAN's", "program": "The DFT code and BoltzTraP2 26.3.1", "known_error": "In our only tests with gaps over 1 eV in r²SCAN, on three oxides and TiCoSb, whose gaps reach 2.2 eV, it fell short of all 14 measured coefficients, typically by a third. Our checks add no k-points between the lines that a note describes, so a value can occasionally be off by several times what they show, above all where many bands cross near an edge, as in a supercell."}, "notes": ["Each mass is that of one parabolic band with as many holes and the same conductivity or Seebeck coefficient.", "While one sign of carrier conducts, the coefficient depends on how the relaxation time changes with energy, and not on its length. The second set of values has scattering in proportion to the density of states, which in doped crystals missed measurements by more, nearly always falling short, and sometimes had the wrong sign.", "Doping only moves the Fermi level in the static crystal's bands, which is crude at 10²¹ per cm³. Phonon drag and polarons are left out, and whether the crystal can be so doped or so heated isn't calculated.", "The remaining notes are on the crystal's structure and ground state.", "The gap in r²SCAN is typically 20 to 30% too narrow, by our tests."], "caution": "Some of these results are doubtful; see the notes after them.", "structure": {"cell": {"a": 3.844, "c": 31.549}, "sites": [["Mg", "1a", 0, 0, 0], ["Mg", "1a", 0, 0, 0.2048], ["Zn", "1a", 0, 0, 0.4055], ["Zn", "1a", 0, 0, 0.6023], ["Zn", "1a", 0, 0, 0.7991], ["Zn", "1b", "1/3", "2/3", 0.1022], ["Zn", "1b", "1/3", "2/3", 0.3071], ["Zn", "1b", "1/3", "2/3", 0.5039], ["Zn", "1b", "1/3", "2/3", 0.7007], ["Zn", "1b", "1/3", "2/3", 0.8974], ["S", "1a", 0, 0, 0.1269], ["S", "1a", 0, 0, 0.3313], ["S", "1a", 0, 0, 0.5281], ["S", "1a", 0, 0, 0.725], ["S", "1a", 0, 0, 0.9221], ["S", "1b", "1/3", "2/3", 0.0283], ["S", "1b", "1/3", "2/3", 0.2331], ["S", "1b", "1/3", "2/3", 0.4297], ["S", "1b", "1/3", "2/3", 0.6266], ["S", "1b", "1/3", "2/3", 0.8233]], "relaxed_in": "r²SCAN", "starting_structure": "a calculated one from the Alexandria database"}, "values": {"net_doping_per_cm3": [1e+18, 1e+19, 1e+20, 1e+21], "seebeck_coefficient_microvolt_per_K": {"300 K": [510, 317, 146, 54], "600 K": [628, 431, 244, 102], "900 K": [698, 501, 308, 143]}, "seebeck_coefficient_with_scattering_by_density_of_states_microvolt_per_K": {"300 K": [447, 255, 97, 33], "600 K": [551, 354, 170, 57], "900 K": [615, 418, 228, 83]}, "seebeck_coefficient_by_axis_microvolt_per_K": {"a": {"300 K": [510, 317, 146, 54], "600 K": [627, 430, 243, 101], "900 K": [697, 500, 307, 142]}, "c": {"300 K": [null, null, null, 53], "600 K": [null, null, null, null], "900 K": [null, null, null, null]}}, "conductivity_over_relaxation_time_1e18_per_ohm_m_s": {"300 K": [0.018, 0.18, 1.7, 16], "600 K": [0.017, 0.17, 1.7, 16], "900 K": [0.016, 0.16, 1.6, 16]}, "conductivity_over_relaxation_time_by_axis_1e18_per_ohm_m_s": {"a": {"300 K": [0.027, 0.27, 2.6, 24], "600 K": [0.025, 0.25, 2.5, 24], "900 K": [0.024, 0.24, 2.4, 23]}, "c": {"300 K": [null, null, null, 1.0], "600 K": [null, null, null, null], "900 K": [null, null, null, null]}}, "fermi_level_below_the_valence_band_top_eV": {"300 K": [-0.09, -0.03, 0.05, 0.24], "600 K": [-0.24, -0.12, 0.01, 0.23], "900 K": [-0.42, -0.24, -0.05, 0.21]}, "conductivity_mass_in_electron_masses": {"300 K": [1.5, 1.6, 1.6, 1.7], "600 K": [1.7, 1.7, 1.7, 1.8], "900 K": [1.7, 1.7, 1.7, 1.8]}, "seebeck_mass_in_electron_masses": {"300 K": [1.1, 1.2, 1.3, 1.8], "600 K": [1.4, 1.4, 1.5, 1.8], "900 K": [1.6, 1.6, 1.7, 1.9]}, "highest_power_factor_over_relaxation_time_1e10_W_per_m_K2_s": {"300 K": 5.6, "600 K": 17, "900 K": 32}, "doping_at_that_power_factor_per_cm3": {"300 K": 7e+20, "600 K": 8e+20, "900 K": 1e+21}, "seebeck_coefficient_at_that_power_factor_microvolt_per_K": {"300 K": 73, "600 K": 112, "900 K": 143}, "with_a_coefficient_of_at_least_100_microvolt_per_K": {"highest_power_factor_over_relaxation_time_1e10_W_per_m_K2_s": {"300 K": 4.0}, "doping_at_that_power_factor_per_cm3": {"300 K": 2e+20}, "seebeck_coefficient_at_that_power_factor_microvolt_per_K": {"300 K": 101}}, "gap_of_these_bands_eV": 3.43}, "ground_state": {"method": "r²SCAN", "program": "dft", "energy_above_hull_meV_per_atom": 18, "magnetic_order": "none"}, "notes_on_the_results": {"notes": ["The bands are r²SCAN's, corrected by a fit to HSE06's own levels at 35 k-points. Near the edges the fit misses a point that is left out of it by about 1 meV, on average.", "The bands have a gap of 3.43 eV, against a gap of 2.79 eV in r²SCAN with spin–orbit coupling.", "The sums count the calculated bands' states within 1.2 eV of the band edges, with BoltzTraP2's limit on the Fermi function's argument (fd._FD_XMAX) set to 60. For the second set, our script finds the mean squared velocity at each energy in bins of 0.005 meV, on up to eight randomly shifted k-meshes.", "BoltzTraP2 interpolated the bands from 263 k-points that symmetry leaves distinct, and misses further points near the edges by about 1 meV. The crystal's lattice planes lie up to 31.5 Å apart, so each k-point near a band edge was put on a line of 16 across the zone, at right angles to those planes. As a check, the sums were repeated with lines of half as many, and with a Fourier series that is smoother from one line to the next, each time with other random shifts. That changes the given tables of Seebeck coefficients and conductivities by 4% or less, with a coefficient's size taken as at least 86 μV/K and at most 500. Any that it changes by over 5%, or doesn't give, is null, as is an axis's coefficient wherever its conductivity is. So is any mass or power factor that rests on one, or itself changes by over 10%, or whose best doping isn't settled. The values along an axis are null wherever it conducts under 2% as well as the best, since the fit's errors of a few meV can exceed the bands' own dispersion along it.", "The values without an axis are for grains of all orientations side by side. It can conduct under 5% as well along c as it does at best, so the coefficient there is of little use.", "The highest power factor is sought among the dopings of 10¹⁷ to 10²¹ per cm³ that give the coefficient the carriers' own sign, and leave the Fermi level within 0.5 eV of the gap. At 900 K it is still rising at one of those limits. At 300 K its coefficient is under 100 μV/K in size, so the carriers' own conduction of heat would leave a poor thermoelectric."]}, "run_times": {"this_property": ["r²SCAN+SOC single point with band energies, 5 runs (20 atoms, 36 k-points): from 14 s (bands at 3 k-points) to 45 s (bands at 38 k-points) on 16 vCPUs (AMD EPYC), summing to 2.1 min.", "Gaussian-process model of a hybrid's correction to the bands, 3 runs: 1 to 2 s each on 4 vCPUs (AMD EPYC), summing to 5 s.", "HSE06+SOC single point with band energies, 5 runs (20 atoms, 25 k-points, bands at 6 k-points, light settings): 3.1 to 3.6 min each on 32 vCPUs (AMD EPYC), summing to 17 min.", "r²SCAN+SOC single point with band energies, 3 runs (20 atoms, 36 k-points): from 86 s (bands at 74 k-points) to 2.9 min (bands at 75 k-points) on 16 vCPUs (Intel Xeon), summing to 5.8 min.", "BoltzTraP2, band interpolation and Boltzmann transport, 3 runs (20 atoms, 60 bands): from 88 s (139 irreducible k-points) to 5.1 min (263 irreducible k-points) on 4 vCPUs (AMD EPYC), summing to 10 min.", "Together these used 12 vCPU-hours."]}}